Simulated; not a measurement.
{"material": "amorphous Ti₀.₉Si₀.₁O₂ on GaN", "family": "amorphous insulators on GaN and silicon carbide", "design": {"channel": "GaN", "host": "Ti", "guest": "Si", "share": 0.1, "nitrogen": 0}, "what": "one periodic stack of amorphous Ti₀.₉Si₀.₁O₂ and GaN(0001), with two interfaces", "formula": "Ga120Ti33H18N120O83Si4", "method": "Quenched from the melt with the learned potential PET-MAD, and partly relaxed in r²SCAN with the channel's inner planes held. The barriers use this stack's line-up, HSE06 edges for the channel, and dielectric-dependent PBE0 edges for the vibrating glass. The channel is two mirrored halves, whose backs are capped with hydrogen and face each other across a gap.", "check_against_measurements": {"summary": "Barriers for holes were compared with 18 photoemission values from three groups, mostly of simple oxides on GaN. A change of insulator within one group's values was 0.63 eV off, against 1.03 eV for predicting no change, but among the metal oxides alone it was hardly better than predicting no change. Barriers for electrons failed the same check (1.6 eV off, no better than no change), and oxynitrides, the interface's own dipole and the other properties are unchecked.", "properties": {"barrier for holes": {"bar": "missed, with an error in a change of 0.63 eV, where 0.5 was allowed and predicting no change gives 1.03", "least_change_taken_as_resolved": "0.65 eV"}}, "failed": {"barrier for electrons": "an error in a change of 1.63 eV, against a bar of 0.50 and 1.60 for predicting no change"}}, "known_limit": "Against 12 measured cases on GaN and SiC, ten of this method's conduction edges were within about 0.8 eV, as often high as low. MgO's was about 3 eV too low, and that of an oxide of Al and Ti 1.5 eV too high. So a change in the barrier for electrons between insulators was no better than predicting none.", "caveats": ["By our own rule, a cell is partly crystallised if its cations' strongest Bragg peak is over half a perfect crystal's. Glassy ones have 0.15 to 0.4 of it, and some lie between.", "The hybrid's gaps of these glasses can miss those of real films by about 2 eV either way. Silica's is 9.9 eV against a measured 8.9 (Afanas'ev and Stesmans, 2000), and MgO's barriers on GaN are 2.3 eV for holes and 0.1 for electrons, against a measured 1.2 and 2.8 (Supardan and colleagues, 2019)."], "against_photoemission": "This very pair wasn't compared. In the check's TiO₂ on GaN, the insulator's conduction edge over the channel's valence edge is 0.53 eV above one group's measured value, and the barrier for holes is 0.34 eV above one group's measured value. This design may miss by another amount.", "quench_ps": 13.8, "partly_crystallised": false, "strongest_bragg_peak_of_the_cations": 0.275, "barriers_ev": {"electrons": 0.971, "holes": 0.876}, "r2scan_gap_at_one_k_point_ev": 2.371, "largest_force_left_ev_angstrom": 0.077, "structure_from_learned_potential": {"lattice_angstrom": [[9.567, 5.524, 0.0], [-9.567, 5.524, 0.0], [0.0, 0.0, 45.888]], "sites_fractional": [["Ga", 0.9953, 0.4977, 0.612], ["Ga", 0.1708, 0.8398, 0.6133], ["Ga", 0.9984, 0.0008, 0.6118], ["Ga", 0.1597, 0.3316, 0.6107], ["Ga", 0.3319, 0.6685, 0.6108], ["Ga", 0.3273, 0.1684, 0.6116], ["Ga", 0.4976, 0.5006, 0.6113], ["Ga", 0.6659, 0.8359, 0.612], ["Ga", 0.4989, 0.0058, 0.6092], ["Ga", 0.6646, 0.334, 0.6101], ["Ga", 0.8329, 0.6646, 0.6114], ["Ga", 0.8267, 0.1677, 0.6102], ["N", 0.1632, 0.6679, 0.5989], ["N", 0.3322, 0.0056, 0.5965], ["N", 0.1604, 0.1659, 0.5966], ["N", 0.3277, 0.4977, 0.5975], ["N", 0.5009, 0.8376, 0.5972], ["N", 0.4967, 0.3339, 0.5979], ["N", 0.6674, 0.6697, 0.5978], ["N", 0.8321, 0.0011, 0.5984], ["N", 0.6651, 0.1695, 0.5953], ["N", 0.8317, 0.4989, 0.5964], ["N", 0.0006, 0.8354, 0.5989], ["N", 0.9955, 0.3322, 0.5969], ["Ga", 0.1658, 0.667, 0.5556], ["Ga", 0.3329, 0.0008, 0.5546], ["Ga", 0.1658, 0.1664, 0.5546], ["Ga", 0.3325, 0.4994, 0.5549], ["Ga", 0.5006, 0.8341, 0.5548], ["Ga", 0.4994, 0.3331, 0.5551], ["Ga", 0.6671, 0.6672, 0.5552], ["Ga", 0.8334, 0.0, 0.5552], ["Ga", 0.6666, 0.1672, 0.5539], ["Ga", 0.8334, 0.4996, 0.5546], ["Ga", 0.0006, 0.8338, 0.5556], ["Ga", 0.9996, 0.3334, 0.5547], ["N", 0.0, 0.5, 0.5409], ["N", 0.1667, 0.8333, 0.5409], ["N", 0.0, 0.0, 0.5409], ["N", 0.1667, 0.3333, 0.5409], ["N", 0.3333, 0.6667, 0.5409], ["N", 0.3333, 0.1667, 0.5409], ["N", 0.5, 0.5, 0.5409], ["N", 0.6667, 0.8333, 0.5409], ["N", 0.5, 0.0, 0.5409], ["N", 0.6667, 0.3333, 0.5409], ["N", 0.8333, 0.6667, 0.5409], ["N", 0.8333, 0.1667, 0.5409], ["Ga", 0.0, 0.5, 0.4982], ["Ga", 0.1667, 0.8333, 0.4982], ["Ga", 0.0, 0.0, 0.4982], ["Ga", 0.1667, 0.3333, 0.4982], ["Ga", 0.3333, 0.6667, 0.4982], ["Ga", 0.3333, 0.1667, 0.4982], ["Ga", 0.5, 0.5, 0.4982], ["Ga", 0.6667, 0.8333, 0.4982], ["Ga", 0.5, 0.0, 0.4982], ["Ga", 0.6667, 0.3333, 0.4982], ["Ga", 0.8333, 0.6667, 0.4982], ["Ga", 0.8333, 0.1667, 0.4982], ["N", 0.1667, 0.6667, 0.4843], ["N", 0.3333, 1.0, 0.4843], ["N", 0.1667, 0.1667, 0.4843], ["N", 0.3333, 0.5, 0.4843], ["N", 0.5, 0.8333, 0.4843], ["N", 0.5, 0.3333, 0.4843], ["N", 0.6667, 0.6667, 0.4843], ["N", 0.8333, 1.0, 0.4843], ["N", 0.6667, 0.1667, 0.4843], ["N", 0.8333, 0.5, 0.4843], ["N", 0.0, 0.8333, 0.4843], ["N", 1.0, 0.3333, 0.4843], ["Ga", 0.1667, 0.6667, 0.4416], ["Ga", 0.3333, 1.0, 0.4416], ["Ga", 0.1667, 0.1667, 0.4416], ["Ga", 0.3333, 0.5, 0.4416], ["Ga", 0.5, 0.8333, 0.4416], ["Ga", 0.5, 0.3333, 0.4416], ["Ga", 0.6667, 0.6667, 0.4416], ["Ga", 0.8333, 1.0, 0.4416], ["Ga", 0.6667, 0.1667, 0.4416], ["Ga", 0.8333, 0.5, 0.4416], ["Ga", 0.0, 0.8333, 0.4416], ["Ga", 1.0, 0.3333, 0.4416], ["N", 0.0, 0.5, 0.4277], ["N", 0.1667, 0.8333, 0.4277], ["N", 0.0, 0.0, 0.4277], ["N", 0.1667, 0.3333, 0.4277], ["N", 0.3333, 0.6667, 0.4277], ["N", 0.3333, 0.1667, 0.4277], ["N", 0.5, 0.5, 0.4277], ["N", 0.6667, 0.8333, 0.4277], ["N", 0.5, 0.0, 0.4277], ["N", 0.6667, 0.3333, 0.4277], ["N", 0.8333, 0.6667, 0.4277], ["N", 0.8333, 0.1667, 0.4277], ["Ga", 0.0, 0.5, 0.385], ["Ga", 0.1667, 0.8333, 0.385], ["Ga", 0.0, 0.0, 0.385], ["Ga", 0.1667, 0.3333, 0.385], ["Ga", 0.3333, 0.6667, 0.385], ["Ga", 0.3333, 0.1667, 0.385], ["Ga", 0.5, 0.5, 0.385], ["Ga", 0.6667, 0.8333, 0.385], ["Ga", 0.5, 0.0, 0.385], ["Ga", 0.6667, 0.3333, 0.385], ["Ga", 0.8333, 0.6667, 0.385], ["Ga", 0.8333, 0.1667, 0.385], ["N", 0.1667, 0.6667, 0.3711], ["N", 0.3333, 1.0, 0.3711], ["N", 0.1667, 0.1667, 0.3711], ["N", 0.3333, 0.5, 0.3711], ["N", 0.5, 0.8333, 0.3711], ["N", 0.5, 0.3333, 0.3711], ["N", 0.6667, 0.6667, 0.3711], ["N", 0.8333, 1.0, 0.3711], ["N", 0.6667, 0.1667, 0.3711], ["N", 0.8333, 0.5, 0.3711], ["N", 0.0, 0.8333, 0.3711], ["N", 1.0, 0.3333, 0.3711], ["H", 0.3333, 1.0, 0.3489], ["H", 0.1667, 0.1667, 0.3489], ["H", 0.3333, 0.5, 0.3489], ["H", 0.5, 0.8333, 0.3489], ["H", 0.6667, 0.6667, 0.3489], ["H", 0.6667, 0.1667, 0.3489], ["H", 0.8333, 0.5, 0.3489], ["H", 0.0, 0.8333, 0.3489], ["H", 1.0, 0.3333, 0.3489], ["Ga", 0.9981, 0.4965, 0.0006], ["Ga", 0.1677, 0.8316, 0.9996], ["Ga", 0.9959, 0.9957, 0.9992], ["Ga", 0.1638, 0.3297, 0.0002], ["Ga", 0.3328, 0.6678, 0.0003], ["Ga", 0.3329, 0.1662, 0.0023], ["Ga", 0.4977, 0.498, 0.0002], ["Ga", 0.6637, 0.8297, 0.0005], ["Ga", 0.4999, 0.9998, 0.9995], ["Ga", 0.6672, 0.3312, 0.9989], ["Ga", 0.8305, 0.665, 0.0012], ["Ga", 0.8345, 0.165, 0.0011], ["N", 0.1645, 0.6639, 0.0137], ["N", 0.333, 0.9988, 0.0141], ["N", 0.1625, 0.1619, 0.0141], ["N", 0.3298, 0.4982, 0.0137], ["N", 0.4996, 0.8345, 0.0142], ["N", 0.5032, 0.3346, 0.0141], ["N", 0.6627, 0.6629, 0.0148], ["N", 0.8306, 0.9961, 0.0141], ["N", 0.6669, 0.1651, 0.0137], ["N", 0.8312, 0.4983, 0.0137], ["N", 0.0015, 0.8326, 0.0133], ["N", 0.0006, 0.3317, 0.0148], ["Ga", 0.1665, 0.6663, 0.0564], ["Ga", 0.3335, 0.9995, 0.0566], ["Ga", 0.1656, 0.1658, 0.0566], ["Ga", 0.3328, 0.4998, 0.0564], ["Ga", 0.5003, 0.8339, 0.0566], ["Ga", 0.5014, 0.3343, 0.0566], ["Ga", 0.6659, 0.6661, 0.0569], ["Ga", 0.8331, 0.9993, 0.0566], ["Ga", 0.6665, 0.1664, 0.0563], ["Ga", 0.8327, 0.4994, 0.0564], ["Ga", 0.0008, 0.8338, 0.0562], ["Ga", 0.0005, 0.3333, 0.0569], ["N", 0.0, 0.5, 0.0705], ["N", 0.1667, 0.8333, 0.0705], ["N", 0.0, 0.0, 0.0705], ["N", 0.1667, 0.3333, 0.0705], ["N", 0.3333, 0.6667, 0.0705], ["N", 0.3333, 0.1667, 0.0705], ["N", 0.5, 0.5, 0.0705], ["N", 0.6667, 0.8333, 0.0705], ["N", 0.5, 0.0, 0.0705], ["N", 0.6667, 0.3333, 0.0705], ["N", 0.8333, 0.6667, 0.0705], ["N", 0.8333, 0.1667, 0.0705], ["Ga", 0.0, 0.5, 0.1132], ["Ga", 0.1667, 0.8333, 0.1132], ["Ga", 0.0, 0.0, 0.1132], ["Ga", 0.1667, 0.3333, 0.1132], ["Ga", 0.3333, 0.6667, 0.1132], ["Ga", 0.3333, 0.1667, 0.1132], ["Ga", 0.5, 0.5, 0.1132], ["Ga", 0.6667, 0.8333, 0.1132], ["Ga", 0.5, 0.0, 0.1132], ["Ga", 0.6667, 0.3333, 0.1132], ["Ga", 0.8333, 0.6667, 0.1132], ["Ga", 0.8333, 0.1667, 0.1132], ["N", 0.1667, 0.6667, 0.1271], ["N", 0.3333, 1.0, 0.1271], ["N", 0.1667, 0.1667, 0.1271], ["N", 0.3333, 0.5, 0.1271], ["N", 0.5, 0.8333, 0.1271], ["N", 0.5, 0.3333, 0.1271], ["N", 0.6667, 0.6667, 0.1271], ["N", 0.8333, 1.0, 0.1271], ["N", 0.6667, 0.1667, 0.1271], ["N", 0.8333, 0.5, 0.1271], ["N", 0.0, 0.8333, 0.1271], ["N", 1.0, 0.3333, 0.1271], ["Ga", 0.1667, 0.6667, 0.1698], ["Ga", 0.3333, 1.0, 0.1698], ["Ga", 0.1667, 0.1667, 0.1698], ["Ga", 0.3333, 0.5, 0.1698], ["Ga", 0.5, 0.8333, 0.1698], ["Ga", 0.5, 0.3333, 0.1698], ["Ga", 0.6667, 0.6667, 0.1698], ["Ga", 0.8333, 1.0, 0.1698], ["Ga", 0.6667, 0.1667, 0.1698], ["Ga", 0.8333, 0.5, 0.1698], ["Ga", 0.0, 0.8333, 0.1698], ["Ga", 1.0, 0.3333, 0.1698], ["N", 0.0, 0.5, 0.1837], ["N", 0.1667, 0.8333, 0.1837], ["N", 0.0, 0.0, 0.1837], ["N", 0.1667, 0.3333, 0.1837], ["N", 0.3333, 0.6667, 0.1837], ["N", 0.3333, 0.1667, 0.1837], ["N", 0.5, 0.5, 0.1837], ["N", 0.6667, 0.8333, 0.1837], ["N", 0.5, 0.0, 0.1837], ["N", 0.6667, 0.3333, 0.1837], ["N", 0.8333, 0.6667, 0.1837], ["N", 0.8333, 0.1667, 0.1837], ["Ga", 0.0, 0.5, 0.2264], ["Ga", 0.1667, 0.8333, 0.2264], ["Ga", 0.0, 0.0, 0.2264], ["Ga", 0.1667, 0.3333, 0.2264], ["Ga", 0.3333, 0.6667, 0.2264], ["Ga", 0.3333, 0.1667, 0.2264], ["Ga", 0.5, 0.5, 0.2264], ["Ga", 0.6667, 0.8333, 0.2264], ["Ga", 0.5, 0.0, 0.2264], ["Ga", 0.6667, 0.3333, 0.2264], ["Ga", 0.8333, 0.6667, 0.2264], ["Ga", 0.8333, 0.1667, 0.2264], ["N", 0.1667, 0.6667, 0.2403], ["N", 0.3333, 1.0, 0.2403], ["N", 0.1667, 0.1667, 0.2403], ["N", 0.3333, 0.5, 0.2403], ["N", 0.5, 0.8333, 0.2403], ["N", 0.5, 0.3333, 0.2403], ["N", 0.6667, 0.6667, 0.2403], ["N", 0.8333, 1.0, 0.2403], ["N", 0.6667, 0.1667, 0.2403], ["N", 0.8333, 0.5, 0.2403], ["N", 0.0, 0.8333, 0.2403], ["N", 1.0, 0.3333, 0.2403], ["H", 0.3333, 1.0, 0.2626], ["H", 0.1667, 0.1667, 0.2626], ["H", 0.3333, 0.5, 0.2626], ["H", 0.5, 0.8333, 0.2626], ["H", 0.6667, 0.6667, 0.2626], ["H", 0.6667, 0.1667, 0.2626], ["H", 0.8333, 0.5, 0.2626], ["H", 0.0, 0.8333, 0.2626], ["H", 1.0, 0.3333, 0.2626], ["O", 0.3109, 0.0659, 0.7016], ["Ti", 0.3621, 0.9694, 0.6783], ["O", 0.3124, 0.2495, 0.8655], ["O", 0.1783, 0.8544, 0.8128], ["O", 0.0378, 0.0417, 0.8162], ["O", 0.7827, 0.637, 0.7484], ["O", 0.77, 0.8344, 0.8526], ["O", 0.9752, 0.4537, 0.6513], ["O", 0.7899, 0.155, 0.6505], ["O", 0.2261, 0.8912, 0.6507], ["O", 0.8812, 0.2711, 0.753], ["O", 0.651, 0.7989, 0.9607], ["O", 0.3092, 0.416, 0.8154], ["Ti", 0.8312, 0.8078, 0.9365], ["O", 0.3517, 0.8147, 0.8552], ["Ti", 0.1916, 0.8225, 0.8518], ["O", 0.3217, 0.154, 0.8117], ["O", 0.4496, 0.6324, 0.7047], ["Ti", 0.0227, 0.2221, 0.7344], ["O", 0.9305, 0.5141, 0.7798], ["O", 0.8221, 0.3267, 0.8563], ["Ti", 0.9883, 0.3358, 0.8496], ["O", 0.8731, 0.4816, 0.91], ["O", 0.6344, 0.046, 0.7533], ["Ti", 0.8318, 0.9573, 0.6804], ["Ti", 0.1592, 0.0061, 0.7966], ["Ti", 0.6956, 0.1992, 0.7304], ["O", 0.8343, 0.0004, 0.912], ["O", 0.6748, 0.8374, 0.6541], ["O", 0.1972, 0.8272, 0.9597], ["O", 0.815, 0.8491, 0.7076], ["Ti", 0.8544, 0.9743, 0.8261], ["Ti", 0.3108, 0.6057, 0.8867], ["O", 0.9819, 0.5878, 0.6997], ["Si", 0.6706, 0.486, 0.7341], ["O", 0.6729, 0.304, 0.9584], ["O", 0.5198, 0.4668, 0.7428], ["Ti", 0.4937, 0.6692, 0.9391], ["O", 0.0025, 0.8272, 0.7766], ["Ti", 0.1677, 0.0454, 0.7253], ["O", 0.1969, 0.7002, 0.9078], ["Ti", 0.1273, 0.7379, 0.715], ["O", 0.697, 0.4992, 0.6992], ["Ti", 0.6266, 0.7839, 0.8797], ["O", 0.6599, 0.704, 0.9122], ["O", 0.731, 0.2771, 0.7981], ["Ti", 0.5246, 0.1576, 0.9327], ["Ti", 0.522, 0.9361, 0.8364], ["O", 0.191, 0.9637, 0.87], ["Ti", 0.0892, 0.6847, 0.7861], ["O", 0.9204, 0.1483, 0.8576], ["Ti", 0.6392, 0.9199, 0.779], ["O", 0.6761, 0.3239, 0.6504], ["O", 0.9619, 0.9871, 0.9583], ["Ti", 0.8484, 0.3461, 0.9363], ["O", 0.4632, 0.4926, 0.9596], ["O", 0.3396, 0.578, 0.7648], ["O", 0.9474, 0.2689, 0.9112], ["O", 0.2883, 0.1884, 0.6498], ["Si", 0.6666, 0.1829, 0.6666], ["O", 0.4881, 0.0049, 0.9588], ["O", 0.6352, 0.9605, 0.8711], ["O", 0.3697, 0.6854, 0.6494], ["Ti", 0.4823, 0.6104, 0.7419], ["Ti", 0.3354, 0.3193, 0.9394], ["O", 0.6222, 0.7805, 0.7525], ["Ti", 0.0056, 0.6584, 0.9019], ["O", 0.8022, 0.8885, 0.7882], ["O", 0.868, 0.1808, 0.9611], ["O", 0.668, 0.3385, 0.7427], ["O", 0.1693, 0.717, 0.7518], ["O", 0.95, 0.7831, 0.912], ["Ti", 0.2787, 0.1218, 0.8933], ["O", 0.676, 0.1738, 0.9119], ["O", 0.9926, 0.0417, 0.744], ["Ti", 0.9674, 0.3157, 0.677], ["O", 0.3415, 0.505, 0.9134], ["Ti", 0.9941, 0.1584, 0.9383], ["O", 0.1139, 0.2905, 0.6514], ["O", 0.3007, 0.8113, 0.6989], ["O", 0.9948, 0.3426, 0.808], ["O", 0.5031, 0.5257, 0.6504], ["Ti", 0.5011, 0.6678, 0.6676], ["Si", 0.8854, 0.3521, 0.7838], ["O", 0.2387, 0.071, 0.7607], ["O", 0.0575, 0.8577, 0.719], ["O", 0.3573, 0.2014, 0.963], ["Ti", 0.8304, 0.5043, 0.6753], ["O", 0.172, 0.1671, 0.9163], ["Ti", 0.3856, 0.3133, 0.8303], ["O", 0.3617, 0.7006, 0.9603], ["O", 0.0749, 0.3755, 0.7072], ["O", 0.8509, 0.6345, 0.6496], ["O", 0.4466, 0.2678, 0.9138], ["O", 0.1488, 0.4727, 0.8665], ["Ti", 0.8693, 0.829, 0.7539], ["O", 0.5246, 0.0992, 0.8387], ["O", 0.578, 0.3815, 0.8335], ["O", 0.1504, 0.1817, 0.7006], ["Ti", 0.7927, 0.1098, 0.8911], ["O", 0.9718, 0.4652, 0.9614], ["O", 0.5188, 0.0539, 0.6483], ["Ti", 0.2154, 0.4657, 0.7912], ["O", 0.4695, 0.6536, 0.8629], ["O", 0.1361, 0.3182, 0.7633], ["Si", 0.1519, 0.1736, 0.6653], ["O", 0.0047, 0.0225, 0.6546], ["O", 0.1593, 0.2952, 0.9597], ["Ti", 0.6625, 0.2789, 0.8334], ["O", 0.3662, 0.0089, 0.9135], ["O", 0.4636, 0.774, 0.9103], ["O", 0.7979, 0.3053, 0.6924], ["O", 0.718, 0.0219, 0.8159], ["O", 0.5781, 0.1026, 0.6971], ["O", 0.481, 0.8483, 0.8004], ["O", 0.0257, 0.6708, 0.8627], ["Ti", 0.3264, 0.8395, 0.9357], ["O", 0.8235, 0.6867, 0.9619], ["O", 0.178, 0.6077, 0.8043], ["O", 0.8779, 0.1221, 0.6996]]}, "structure_after_r2scan": {"lattice_angstrom": [[9.567, 5.524, 0.0], [-9.567, 5.524, 0.0], [0.0, 0.0, 45.888]], "sites_fractional": [["Ga", 0.9963, 0.4979, 0.6118], ["Ga", 0.1717, 0.8395, 0.6132], ["Ga", 0.9998, 0.001, 0.6116], ["Ga", 0.1606, 0.3315, 0.6104], ["Ga", 0.3329, 0.6686, 0.6106], ["Ga", 0.3288, 0.1691, 0.6113], ["Ga", 0.4986, 0.5013, 0.611], ["Ga", 0.6662, 0.8357, 0.6123], ["Ga", 0.4999, 0.0058, 0.6091], ["Ga", 0.6655, 0.3341, 0.6101], ["Ga", 0.8338, 0.6646, 0.6114], ["Ga", 0.8275, 0.1674, 0.61], ["N", 0.1641, 0.6679, 0.5987], ["N", 0.3332, 0.0057, 0.5966], ["N", 0.1613, 0.1661, 0.5964], ["N", 0.3285, 0.4979, 0.5974], ["N", 0.5019, 0.8378, 0.5973], ["N", 0.4981, 0.3345, 0.5978], ["N", 0.6686, 0.6703, 0.5978], ["N", 0.8329, 0.0008, 0.5984], ["N", 0.6661, 0.1697, 0.5953], ["N", 0.8325, 0.499, 0.5965], ["N", 0.0017, 0.8356, 0.5989], ["N", 0.9963, 0.3323, 0.5969], ["Ga", 0.166, 0.667, 0.5556], ["Ga", 0.333, 0.0008, 0.5547], ["Ga", 0.1659, 0.1665, 0.5545], ["Ga", 0.3325, 0.4994, 0.5549], ["Ga", 0.5009, 0.8342, 0.5548], ["Ga", 0.4997, 0.3332, 0.5551], ["Ga", 0.6674, 0.6675, 0.5552], ["Ga", 0.8333, 0.9998, 0.5552], ["Ga", 0.6667, 0.1673, 0.5538], ["Ga", 0.8334, 0.4997, 0.5546], ["Ga", 0.0007, 0.8337, 0.5556], ["Ga", 0.9997, 0.3335, 0.5547], ["N", 0.0, 0.5, 0.5409], ["N", 0.1667, 0.8333, 0.5409], ["N", 0.0, 0.0, 0.5409], ["N", 0.1667, 0.3333, 0.5409], ["N", 0.3333, 0.6667, 0.5409], ["N", 0.3333, 0.1667, 0.5409], ["N", 0.5, 0.5, 0.5409], ["N", 0.6667, 0.8333, 0.5409], ["N", 0.5, 0.0, 0.5409], ["N", 0.6667, 0.3333, 0.5409], ["N", 0.8333, 0.6667, 0.5409], ["N", 0.8333, 0.1667, 0.5409], ["Ga", 0.0, 0.5, 0.4982], ["Ga", 0.1667, 0.8333, 0.4982], ["Ga", 0.0, 0.0, 0.4982], ["Ga", 0.1667, 0.3333, 0.4982], ["Ga", 0.3333, 0.6667, 0.4982], ["Ga", 0.3333, 0.1667, 0.4982], ["Ga", 0.5, 0.5, 0.4982], ["Ga", 0.6667, 0.8333, 0.4982], ["Ga", 0.5, 0.0, 0.4982], ["Ga", 0.6667, 0.3333, 0.4982], ["Ga", 0.8333, 0.6667, 0.4982], ["Ga", 0.8333, 0.1667, 0.4982], ["N", 0.1667, 0.6667, 0.4843], ["N", 0.3333, 1.0, 0.4843], ["N", 0.1667, 0.1667, 0.4843], ["N", 0.3333, 0.5, 0.4843], ["N", 0.5, 0.8333, 0.4843], ["N", 0.5, 0.3333, 0.4843], ["N", 0.6667, 0.6667, 0.4843], ["N", 0.8333, 1.0, 0.4843], ["N", 0.6667, 0.1667, 0.4843], ["N", 0.8333, 0.5, 0.4843], ["N", 0.0, 0.8333, 0.4843], ["N", 1.0, 0.3333, 0.4843], ["Ga", 0.1667, 0.6667, 0.4416], ["Ga", 0.3333, 1.0, 0.4416], ["Ga", 0.1667, 0.1667, 0.4416], ["Ga", 0.3333, 0.5, 0.4416], ["Ga", 0.5, 0.8333, 0.4416], ["Ga", 0.5, 0.3333, 0.4416], ["Ga", 0.6667, 0.6667, 0.4416], ["Ga", 0.8333, 1.0, 0.4416], ["Ga", 0.6667, 0.1667, 0.4416], ["Ga", 0.8333, 0.5, 0.4416], ["Ga", 0.0, 0.8333, 0.4416], ["Ga", 1.0, 0.3333, 0.4416], ["N", 0.0, 0.5, 0.4277], ["N", 0.1667, 0.8333, 0.4277], ["N", 0.0, 0.0, 0.4277], ["N", 0.1667, 0.3333, 0.4277], ["N", 0.3333, 0.6667, 0.4277], ["N", 0.3333, 0.1667, 0.4277], ["N", 0.5, 0.5, 0.4277], ["N", 0.6667, 0.8333, 0.4277], ["N", 0.5, 0.0, 0.4277], ["N", 0.6667, 0.3333, 0.4277], ["N", 0.8333, 0.6667, 0.4277], ["N", 0.8333, 0.1667, 0.4277], ["Ga", 0.0, 0.5, 0.385], ["Ga", 0.1667, 0.8333, 0.385], ["Ga", 0.0, 0.0, 0.385], ["Ga", 0.1667, 0.3333, 0.385], ["Ga", 0.3333, 0.6667, 0.385], ["Ga", 0.3333, 0.1667, 0.385], ["Ga", 0.5, 0.5, 0.385], ["Ga", 0.6667, 0.8333, 0.385], ["Ga", 0.5, 0.0, 0.385], ["Ga", 0.6667, 0.3333, 0.385], ["Ga", 0.8333, 0.6667, 0.385], ["Ga", 0.8333, 0.1667, 0.385], ["N", 0.1667, 0.6667, 0.3711], ["N", 0.3333, 1.0, 0.3711], ["N", 0.1667, 0.1667, 0.3711], ["N", 0.3333, 0.5, 0.3711], ["N", 0.5, 0.8333, 0.3711], ["N", 0.5, 0.3333, 0.3711], ["N", 0.6667, 0.6667, 0.3711], ["N", 0.8333, 1.0, 0.3711], ["N", 0.6667, 0.1667, 0.3711], ["N", 0.8333, 0.5, 0.3711], ["N", 0.0, 0.8333, 0.3711], ["N", 1.0, 0.3333, 0.3711], ["H", 0.3333, 1.0, 0.3489], ["H", 0.1667, 0.1667, 0.3489], ["H", 0.3333, 0.5, 0.3489], ["H", 0.5, 0.8333, 0.3489], ["H", 0.6667, 0.6667, 0.3489], ["H", 0.6667, 0.1667, 0.3489], ["H", 0.8333, 0.5, 0.3489], ["H", 0.0, 0.8333, 0.3489], ["H", 1.0, 0.3333, 0.3489], ["Ga", 0.0007, 0.4972, 0.001], ["Ga", 0.1699, 0.8321, 0.9998], ["Ga", 0.9983, 0.996, 0.9998], ["Ga", 0.1666, 0.3306, 0.0004], ["Ga", 0.3351, 0.6681, 0.0006], ["Ga", 0.3349, 0.167, 0.0028], ["Ga", 0.5005, 0.4994, 0.0001], ["Ga", 0.6658, 0.8305, 0.0], ["Ga", 0.5021, 0.0003, 0.9996], ["Ga", 0.6697, 0.331, 0.9987], ["Ga", 0.8325, 0.666, 0.0008], ["Ga", 0.8371, 0.1648, 0.0013], ["N", 0.167, 0.6647, 0.014], ["N", 0.3354, 0.9996, 0.0142], ["N", 0.1644, 0.1627, 0.0144], ["N", 0.3325, 0.4989, 0.0138], ["N", 0.502, 0.8352, 0.0143], ["N", 0.5063, 0.3359, 0.0141], ["N", 0.665, 0.6642, 0.0146], ["N", 0.8324, 0.9957, 0.0143], ["N", 0.6694, 0.1655, 0.0137], ["N", 0.8331, 0.4989, 0.0135], ["N", 0.0034, 0.8325, 0.0135], ["N", 0.0031, 0.3323, 0.015], ["Ga", 0.1668, 0.6664, 0.0565], ["Ga", 0.3337, 0.9995, 0.0566], ["Ga", 0.1656, 0.166, 0.0568], ["Ga", 0.3331, 0.4998, 0.0564], ["Ga", 0.5008, 0.8341, 0.0565], ["Ga", 0.502, 0.3348, 0.0565], ["Ga", 0.6662, 0.6664, 0.0567], ["Ga", 0.833, 0.9992, 0.0566], ["Ga", 0.6667, 0.1665, 0.0563], ["Ga", 0.8327, 0.4996, 0.0562], ["Ga", 0.0009, 0.8337, 0.0563], ["Ga", 0.0008, 0.3333, 0.0569], ["N", 0.0, 0.5, 0.0705], ["N", 0.1667, 0.8333, 0.0705], ["N", 0.0, 0.0, 0.0705], ["N", 0.1667, 0.3333, 0.0705], ["N", 0.3333, 0.6667, 0.0705], ["N", 0.3333, 0.1667, 0.0705], ["N", 0.5, 0.5, 0.0705], ["N", 0.6667, 0.8333, 0.0705], ["N", 0.5, 0.0, 0.0705], ["N", 0.6667, 0.3333, 0.0705], ["N", 0.8333, 0.6667, 0.0705], ["N", 0.8333, 0.1667, 0.0705], ["Ga", 0.0, 0.5, 0.1132], ["Ga", 0.1667, 0.8333, 0.1132], ["Ga", 0.0, 0.0, 0.1132], ["Ga", 0.1667, 0.3333, 0.1132], ["Ga", 0.3333, 0.6667, 0.1132], ["Ga", 0.3333, 0.1667, 0.1132], ["Ga", 0.5, 0.5, 0.1132], ["Ga", 0.6667, 0.8333, 0.1132], ["Ga", 0.5, 0.0, 0.1132], ["Ga", 0.6667, 0.3333, 0.1132], ["Ga", 0.8333, 0.6667, 0.1132], ["Ga", 0.8333, 0.1667, 0.1132], ["N", 0.1667, 0.6667, 0.1271], ["N", 0.3333, 1.0, 0.1271], ["N", 0.1667, 0.1667, 0.1271], ["N", 0.3333, 0.5, 0.1271], ["N", 0.5, 0.8333, 0.1271], ["N", 0.5, 0.3333, 0.1271], ["N", 0.6667, 0.6667, 0.1271], ["N", 0.8333, 1.0, 0.1271], ["N", 0.6667, 0.1667, 0.1271], ["N", 0.8333, 0.5, 0.1271], ["N", 0.0, 0.8333, 0.1271], ["N", 1.0, 0.3333, 0.1271], ["Ga", 0.1667, 0.6667, 0.1698], ["Ga", 0.3333, 1.0, 0.1698], ["Ga", 0.1667, 0.1667, 0.1698], ["Ga", 0.3333, 0.5, 0.1698], ["Ga", 0.5, 0.8333, 0.1698], ["Ga", 0.5, 0.3333, 0.1698], ["Ga", 0.6667, 0.6667, 0.1698], ["Ga", 0.8333, 1.0, 0.1698], ["Ga", 0.6667, 0.1667, 0.1698], ["Ga", 0.8333, 0.5, 0.1698], ["Ga", 0.0, 0.8333, 0.1698], ["Ga", 1.0, 0.3333, 0.1698], ["N", 0.0, 0.5, 0.1837], ["N", 0.1667, 0.8333, 0.1837], ["N", 0.0, 0.0, 0.1837], ["N", 0.1667, 0.3333, 0.1837], ["N", 0.3333, 0.6667, 0.1837], ["N", 0.3333, 0.1667, 0.1837], ["N", 0.5, 0.5, 0.1837], ["N", 0.6667, 0.8333, 0.1837], ["N", 0.5, 0.0, 0.1837], ["N", 0.6667, 0.3333, 0.1837], ["N", 0.8333, 0.6667, 0.1837], ["N", 0.8333, 0.1667, 0.1837], ["Ga", 0.0, 0.5, 0.2264], ["Ga", 0.1667, 0.8333, 0.2264], ["Ga", 0.0, 0.0, 0.2264], ["Ga", 0.1667, 0.3333, 0.2264], ["Ga", 0.3333, 0.6667, 0.2264], ["Ga", 0.3333, 0.1667, 0.2264], ["Ga", 0.5, 0.5, 0.2264], ["Ga", 0.6667, 0.8333, 0.2264], ["Ga", 0.5, 0.0, 0.2264], ["Ga", 0.6667, 0.3333, 0.2264], ["Ga", 0.8333, 0.6667, 0.2264], ["Ga", 0.8333, 0.1667, 0.2264], ["N", 0.1667, 0.6667, 0.2403], ["N", 0.3333, 1.0, 0.2403], ["N", 0.1667, 0.1667, 0.2403], ["N", 0.3333, 0.5, 0.2403], ["N", 0.5, 0.8333, 0.2403], ["N", 0.5, 0.3333, 0.2403], ["N", 0.6667, 0.6667, 0.2403], ["N", 0.8333, 1.0, 0.2403], ["N", 0.6667, 0.1667, 0.2403], ["N", 0.8333, 0.5, 0.2403], ["N", 0.0, 0.8333, 0.2403], ["N", 1.0, 0.3333, 0.2403], ["H", 0.3333, 1.0, 0.2626], ["H", 0.1667, 0.1667, 0.2626], ["H", 0.3333, 0.5, 0.2626], ["H", 0.5, 0.8333, 0.2626], ["H", 0.6667, 0.6667, 0.2626], ["H", 0.6667, 0.1667, 0.2626], ["H", 0.8333, 0.5, 0.2626], ["H", 0.0, 0.8333, 0.2626], ["H", 1.0, 0.3333, 0.2626], ["O", 0.3164, 0.0646, 0.7005], ["Ti", 0.3646, 0.9652, 0.6775], ["O", 0.3333, 0.2602, 0.8664], ["O", 0.1902, 0.8555, 0.813], ["O", 0.038, 0.0358, 0.8131], ["O", 0.7954, 0.6373, 0.7461], ["O", 0.7757, 0.8026, 0.8461], ["O", 0.9784, 0.4572, 0.6512], ["O", 0.794, 0.1573, 0.6503], ["O", 0.2265, 0.8876, 0.6509], ["O", 0.8865, 0.2707, 0.7511], ["O", 0.656, 0.8042, 0.9601], ["O", 0.3052, 0.4099, 0.8162], ["Ti", 0.8393, 0.8134, 0.9363], ["O", 0.3685, 0.8252, 0.8564], ["Ti", 0.2048, 0.8294, 0.8522], ["O", 0.3252, 0.1481, 0.8134], ["O", 0.4259, 0.606, 0.703], ["Ti", 0.0317, 0.223, 0.7329], ["O", 0.9366, 0.5125, 0.7787], ["O", 0.844, 0.3817, 0.8504], ["Ti", 0.9972, 0.3634, 0.8477], ["O", 0.8823, 0.4814, 0.9101], ["O", 0.6334, 0.054, 0.7536], ["Ti", 0.8346, 0.9565, 0.6797], ["Ti", 0.1702, 0.0046, 0.796], ["Ti", 0.6997, 0.2039, 0.7299], ["O", 0.8626, 0.0075, 0.912], ["O", 0.6741, 0.838, 0.6543], ["O", 0.2005, 0.8281, 0.9603], ["O", 0.8197, 0.8479, 0.7069], ["Ti", 0.8494, 0.9338, 0.8167], ["Ti", 0.3221, 0.6169, 0.8865], ["O", 0.9842, 0.5893, 0.7002], ["Si", 0.6733, 0.4878, 0.733], ["O", 0.6799, 0.3023, 0.9583], ["O", 0.5293, 0.4774, 0.7437], ["Ti", 0.4976, 0.6761, 0.9384], ["O", 0.0141, 0.8215, 0.7769], ["Ti", 0.1793, 0.0491, 0.7253], ["O", 0.1989, 0.7054, 0.9081], ["Ti", 0.1341, 0.7354, 0.7156], ["O", 0.6952, 0.4964, 0.698], ["Ti", 0.6483, 0.772, 0.8746], ["O", 0.6694, 0.7136, 0.911], ["O", 0.7347, 0.2711, 0.796], ["Ti", 0.5363, 0.1572, 0.9322], ["Ti", 0.5396, 0.9412, 0.8377], ["O", 0.207, 0.9735, 0.8696], ["Ti", 0.095, 0.682, 0.7866], ["O", 0.9205, 0.1842, 0.8598], ["Ti", 0.6312, 0.9179, 0.7764], ["O", 0.6789, 0.3246, 0.6504], ["O", 0.9698, 0.9883, 0.9593], ["Ti", 0.8589, 0.3476, 0.9369], ["O", 0.4694, 0.4975, 0.9597], ["O", 0.3338, 0.5735, 0.7656], ["O", 0.9562, 0.2709, 0.9135], ["O", 0.2912, 0.188, 0.6496], ["Si", 0.6702, 0.1838, 0.6664], ["O", 0.494, 0.0057, 0.959], ["O", 0.6573, 0.9471, 0.8707], ["O", 0.3692, 0.6865, 0.6493], ["Ti", 0.4689, 0.6052, 0.7405], ["Ti", 0.3432, 0.3227, 0.9402], ["O", 0.5869, 0.7845, 0.7482], ["Ti", 0.0105, 0.6602, 0.9016], ["O", 0.7928, 0.8653, 0.7799], ["O", 0.8736, 0.1797, 0.9619], ["O", 0.6719, 0.3424, 0.7425], ["O", 0.1776, 0.7132, 0.7522], ["O", 0.9567, 0.786, 0.9121], ["Ti", 0.2928, 0.1284, 0.894], ["O", 0.6856, 0.1709, 0.9113], ["O", 0.0078, 0.0427, 0.7427], ["Ti", 0.9721, 0.318, 0.6762], ["O", 0.3525, 0.5144, 0.9129], ["Ti", 0.0031, 0.16, 0.9389], ["O", 0.1152, 0.2898, 0.6512], ["O", 0.3056, 0.8085, 0.6989], ["O", 0.9995, 0.3391, 0.8057], ["O", 0.5046, 0.5277, 0.65], ["Ti", 0.498, 0.6655, 0.6677], ["Si", 0.8902, 0.3496, 0.7822], ["O", 0.2539, 0.0688, 0.7603], ["O", 0.0635, 0.8572, 0.7208], ["O", 0.3589, 0.2042, 0.9639], ["Ti", 0.8343, 0.5065, 0.675], ["O", 0.1835, 0.1731, 0.9164], ["Ti", 0.3905, 0.3135, 0.8301], ["O", 0.3649, 0.7007, 0.961], ["O", 0.0807, 0.3772, 0.7064], ["O", 0.8541, 0.6375, 0.6498], ["O", 0.4588, 0.2697, 0.9151], ["O", 0.1554, 0.4882, 0.867], ["Ti", 0.8973, 0.8263, 0.7494], ["O", 0.5611, 0.1121, 0.8426], ["O", 0.5821, 0.3874, 0.8298], ["O", 0.1598, 0.1852, 0.7002], ["Ti", 0.807, 0.1108, 0.8919], ["O", 0.9807, 0.4678, 0.9618], ["O", 0.5219, 0.0528, 0.6483], ["Ti", 0.2119, 0.458, 0.7915], ["O", 0.4763, 0.6534, 0.8621], ["O", 0.1413, 0.3139, 0.7622], ["Si", 0.1557, 0.1745, 0.6649], ["O", 0.0083, 0.023, 0.6546], ["O", 0.1683, 0.2997, 0.9601], ["Ti", 0.6759, 0.2934, 0.831], ["O", 0.3725, 0.0111, 0.9142], ["O", 0.4571, 0.7781, 0.9115], ["O", 0.8028, 0.3065, 0.6921], ["O", 0.7317, 0.0053, 0.8143], ["O", 0.5836, 0.1036, 0.6969], ["O", 0.4843, 0.8639, 0.8008], ["O", 0.0358, 0.6813, 0.8625], ["Ti", 0.33, 0.8402, 0.936], ["O", 0.8265, 0.6892, 0.9617], ["O", 0.1768, 0.6012, 0.8064], ["O", 0.8862, 0.1224, 0.6986]]}, "definitions": "The barrier for holes is the channel's valence edge less the insulator's, and that for electrons is the insulator's conduction edge less the channel's. By our own rule, the glass's valence edge passes over one filled level for every 20 anions, which in oxides usually puts it 0.2 to 0.7 eV under the highest, and with nitrogen can put it further. Its conduction edge passes over up to as many empty levels that are spread over fewer than ten atoms.", "run_times": ["r²SCAN and HSE06 on the channel's crystal (4 atoms): 11 s on 16 vCPUs (Intel Xeon).", "melt, quench and vibrations of the glass with PET-MAD, 6 runs (108 atoms): 3,238 to 3,544 s each on 4 vCPUs (AMD EPYC).", "r²SCAN relaxation of the glass in the DFT code, 6 runs (108 atoms): 211 to 749 s each on 16 vCPUs (AMD EPYC, Intel Xeon).", "levels of the glass in the DFT code, once with HSE06 and twice with dielectric-dependent PBE0, 6 runs (108 atoms): 334 to 877 s each on 16 vCPUs (AMD EPYC, Intel Xeon).", "melt and quench of the insulator on the channel with PET-MAD, 10 runs (288 atoms): 1,422 to 3,079 s each on 16 vCPUs (AMD EPYC, Intel Xeon).", "r²SCAN relaxation of the stack in the DFT code, 10 runs (378 atoms): 471 to 1,401 s each on 16 vCPUs (AMD EPYC, Intel Xeon)."]}